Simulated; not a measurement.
{"formula": "Ho2O3", "space_group": "Ia-3", "property": "Bader charges", "method": {"name": "r²SCAN, with Bader's analysis of the density", "program": "our DFT code", "known_error": "In our tests on ten compounds of lanthanides with 4f in the core, our DFT code's charge on the lanthanide was 0.03 to 0.08 e higher than VASP's, and no other element's differed by more."}, "notes": ["A Bader charge is not an oxidation state: in a salt it's usually smaller, and in an alloy it also counts how the atoms share the space.", "Our own script averages the atoms' charges, and gives any maximum of the density on a bond between two like atoms of a non-metal or metalloid to those atoms.", "The remaining notes are on the crystal's structure and ground state.", "Ho is calculated as trivalent, with its 4f electrons held in the core, so their moment and levels are left out. Its PAW file is pslibrary's, regenerated with an added f projector that was set by agreement with VASP.", "The gap in r²SCAN is usually too narrow, but the 4f levels that are left out, above all Pr's and Tb's, can really lie inside a wide gap, and make the real one narrower still."], "caution": "The crystal's structure or ground state is in some doubt; see the notes after the results.", "structure": {"cell": {"a": 10.526}, "sites": [["Ho", "8a", 0, 0, 0], ["Ho", "24d", 0.2827, 0, 0.25], ["O", "48e", 0.0984, 0.1411, 0.6297]], "relaxed_in": "r²SCAN", "starting_structure": "a measured one from the Crystallography Open Database"}, "values": {"mean_charges_e": {"Ho": 2.17, "O": -1.44}, "mean_basin_volumes_Å3": {"Ho": 13.5, "O": 15.3}}, "ground_state": {"method": "r²SCAN", "program": "our DFT code", "energy_above_hull_meV_per_atom": 0, "magnetic_order_without_4f_moments": "none"}, "notes_on_the_results": {"notes": ["The remaining notes are on the crystal's structure and ground state.", "Learned potentials relaxed some other structures of this formula and put them higher, and DFT didn't calculate them, so one may still be lower."]}, "run_times": {"this_property": ["Our DFT code, r²SCAN single point with Bader charges (40 atoms, 4×4×4 k-mesh): 44 s on 4 vCPUs (AMD EPYC)."]}}